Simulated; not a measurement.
{"series": "CH2C(CH2)NC(CH2)N*, on the clean faces of conductors", "what_changes": "the face", "about": "These values are gathered from the members' own records, and the series may have further members that aren't given here. A pair of members is compared in the methods that have both. The methods disagree on it if two put it in opposite orders, each by more than any stated margin, and it's otherwise too close to tell if one is within that margin. Signs are counted likewise. A percentage is null where the mean size is within the margin. Agreement between methods doesn't show that they're right.", "quantities": [{"quantity": "the energy of 5 CH4(g) + 2 NH3(g) → CH2C(CH2)NC(CH2)N* + 10 H2(g), in eV", "methods_and_checks": ["Plane-wave PAW DFT. rev-vdW-DF2 made the structures and vibrations, from starts that learned potentials proposed, and r²SCAN+rVV10, optB88-vdW and RPBE are single points on those structures. optB88-vdW is close kin to rev-vdW-DF2, so their agreement shows little, and RPBE has no dispersion, so it binds large fragments too weakly. A star marks what is adsorbed. Each fragment is alone in its cell on a clean face, where a film that grows is crowded and rough. Energies are electronic, with no zero-point energy unless they say so. Against 9 binding energies of H, O and small molecules on Ru, Rh and Ir, derived from measurements, the mean absolute error was 0.33 eV (29% of the mean size) in rev-vdW-DF2, 0.49 (43%) in r²SCAN+rVV10, 0.33 (29%) in optB88-vdW and 0.29 (25%) in RPBE. In rev-vdW-DF2, all of them were too strong. RPBE's error is mostly that of NH₃ and two alkanes, which it binds too weakly or not at all. In rev-vdW-DF2, 7 differences between them of over 0.2 eV (0.61 on average) were 25% off, and 100% had the right sign. So rev-vdW-DF2 missed our pass mark (0.2 eV and 25%, with differences under 50% off and 85% right in sign). Trends between faces are barely tested. No measured case had a halogen, a precursor or a large ligand, or was on Mo or a compound."], "members": [{"member": "NiSi(010)", "note": "It moves an atom of the slab by 1.45 Å, so it doesn't simply lie on the face as that was cut.", "rev-vdW-DF2": 4.8, "r²SCAN+rVV10": 5.36, "optB88-vdW": 4.63, "RPBE": 7.14}, {"member": "δ-Ni₂Si(100)", "rev-vdW-DF2": 6.17, "r²SCAN+rVV10": 6.88, "optB88-vdW": 6.08, "RPBE": 8.65}], "agreement": {"margin": 0.05, "all methods but RPBE": {"on_each_member's_sign": {"agree": 2, "disagree": 0}, "on_each_pair's_order": {"agree": 1, "disagree": 0}}, "all methods": {"on_each_member's_sign": {"agree": 2, "disagree": 0}, "on_each_pair's_order": {"agree": 1, "disagree": 0}}, "r²SCAN+rVV10 against rev-vdW-DF2": {"on_each_member's_sign": {"agree": 2, "disagree": 0}, "on_each_pair's_order": {"agree": 1, "disagree": 0}, "mean_difference": 0.635, "mean_absolute_difference_as_percent_of_the_mean_size": 11.6, "mean_absolute_difference_in_changes_between_members_as_percent_of_their_mean_size": 10.9}, "optB88-vdW against rev-vdW-DF2": {"on_each_member's_sign": {"agree": 2, "disagree": 0}, "on_each_pair's_order": {"agree": 1, "disagree": 0}, "mean_difference": -0.13, "mean_absolute_difference_as_percent_of_the_mean_size": 2.4, "mean_absolute_difference_in_changes_between_members_as_percent_of_their_mean_size": 5.8}, "RPBE against rev-vdW-DF2": {"on_each_member's_sign": {"agree": 2, "disagree": 0}, "on_each_pair's_order": {"agree": 1, "disagree": 0}, "mean_difference": 2.41, "mean_absolute_difference_as_percent_of_the_mean_size": 43.9, "mean_absolute_difference_in_changes_between_members_as_percent_of_their_mean_size": 10.2}}}]}